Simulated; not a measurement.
{"formula": "TiO2", "space_group": "P4_2/mnm", "property": "a dopant's or impurity's charge states, levels and formation energy", "of": {"defect": "P on Ti's site"}, "series": ["Guests on Ti's site in TiO2 (P4_2/mnm)", "P on Ti's site in different crystals"], "results": {"r²SCAN": {"method": {"name": "r²SCAN supercell at one k-point, searched from several starting structures in PBEsol, corrected for its size, and set against HSE06's band edges, with the energies of the states that are stable or nearly so from a larger supercell of 192 atoms", "program": "VASP 6.6.1 for the supercells and the alignment of the band edges, and our DFT code for the host's permittivities, gap in HSE06 and competing phases, with our own scripts for the search, the relaxations and the size correction", "known_error": "As it's run here, 16 levels of single donors were 0.12 eV from measured ones on average, or 39% of their mean depth. It gave no value for 4 more, which may be the harder ones. The tests of the method as it's run here weren't blind: the calculation, and our rules for which values count, were refined after results on those cases had been seen, though nothing was fitted to them. With earlier builds and no larger supercell, a blind test missed our pass mark on 20 donors, whose depths were 0.15 eV from measured ones on average (75% of the mean depth). Formation energies were checked only for 8 interstitial 3d metals in Si, and were 0.43 eV (16%) from measured ones on average, and mostly too low.", "formation_energies": "They are VASP's, all raised by 0.12 eV, which is our DFT code's difference from it on single points at a charge of +1, each with its own elements. That is because VASP's PAW files here are lighter."}, "values": {"host_band_gap_in_HSE06_eV": 3.38, "stable_charges": [1, 0], "further_charges_may_be_stable": true, "transition_levels": [{"charges": "+1/0", "rests_on": "the carrier's orbital in the distorted cell without it, which avoids self-interaction", "above_valence_band_eV": 3.07, "below_conduction_band_eV": 0.31, "kind": "electron localised at the defect"}], "formation_energy_with_fermi_level_at_valence_band_top_eV": {"+1": -0.84, "0": 2.23}, "formation_energy_with_fermi_level_in_mid_gap_eV": 0.85, "growth_for_these_energies": {"favours_the_defect": "most", "chemical_potentials_from_elements_at_0_K_eV": {"P": 0.0, "Ti": -3.14}, "in_equilibrium_with": ["elemental P", "solid Ti₂O(PO₄)₂ (structure by analogy)"]}, "unpaired_electrons": {"+1": 0, "0": 1}, "capture_of_a_carrier": {"charge_before": 0, "captures": "hole", "zero_phonon_line_eV": 3.07, "relaxation_energy_eV": 0.67, "mean_phonon_energy_meV": 77, "huang_rhys_factor": 8.6, "classical_barrier_to_nonradiative_capture_eV": 2.16, "emission_peak_if_radiative_eV": 2.4, "emission_width_at_300_K_eV": 0.56}}, "bader_charges": {"method": "Bader's partition of r²SCAN's density in our DFT code, on VASP's structures and spins, in units of e. They are usually much smaller than formal charges.", "by_the_cell's_charge": {"+1": {"guest": 3.73, "atom_that_it_replaces": 2.38, "nearest_neighbours": [{"element": "O", "count": 6, "mean_charge": -1.35, "in_the_perfect_crystal": -1.19}]}}}, "second_code": {"method": "Our DFT code repeated the stable states in r²SCAN as single points on VASP's structures and spins, with its own PAW files and its own energies of the elements. It then searched each for a lower electronic state, with the spin free and the atoms held. The structures, the band edges, any change in a larger supercell and any hydrogen-like estimate are taken from the first calculation, so those aren't checked. For a localised carrier only the closed shell at its structure was repeated, since its energy is taken from that.", "levels_above_valence_band": {"(+1/0)": {"VASP_eV": 3.07, "dft_eV": 3.1, "difference_as_percent_of_the_gap": 0.9}}, "formation_energy_from_the_elements_in_mid_gap": {"VASP_eV": 3.87, "dft_eV": 3.99, "difference_as_percent": 3.2}, "search_by_charge": {"+1": "It found no state more than 0.05 eV lower."}}}, "HSE06": {"method": {"name": "HSE06 supercell at one k-point, with the atoms relaxed from where r²SCAN left them after a search in PBEsol, and corrected for its size, with r²SCAN's changes of energy in a larger supercell of 192 atoms", "program": "Our DFT code, after the semilocal runs in VASP 6.6.1, with our own scripts for the search, the relaxations and the size correction", "known_error": "As it's run here, 19 levels of single donors were 0.10 eV from measured ones on average, or 32% of their mean depth. It gave no value for 1 more, which may be the harder ones. The tests of the method as it's run here weren't blind: the calculation, and our rules for which values count, were refined after results on those cases had been seen, though nothing was fitted to them. With an earlier build of VASP, no larger supercell and the atoms held, a blind test missed our pass mark on 20 donors, whose depths were 0.13 eV from measured ones on average (59% of the mean depth)."}, "values": {"host_band_gap_eV": 3.42, "stable_charges": [1, 0], "further_charges_may_be_stable": true, "transition_levels": [{"charges": "+1/0", "above_valence_band_eV": 2.97, "below_conduction_band_eV": 0.44}], "capture_of_a_carrier": {"charge_before": 0, "captures": "hole", "zero_phonon_line_eV": 2.97, "relaxation_energy_eV": 0.96, "mean_phonon_energy_meV": 77, "huang_rhys_factor": 12.4, "classical_barrier_to_nonradiative_capture_eV": 1.06, "emission_peak_if_radiative_eV": 2.02, "emission_width_at_300_K_eV": 0.67}}}, "DD-RSH-CAM": {"method": {"name": "DD-RSH-CAM supercell at one k-point, with the atoms relaxed from where r²SCAN left them after a search in PBEsol, and corrected for its size, with r²SCAN's changes of energy in a larger supercell of 192 atoms", "program": "Our DFT code, after the semilocal runs in VASP 6.6.1, with our own scripts for the search, the relaxations and the size correction", "known_error": "As it's run here, 20 levels of single donors were 0.15 eV from measured ones on average, or 50% of their mean depth, and mostly too deep. The tests of the method as it's run here weren't blind: the calculation, and our rules for which values count, were refined after results on those cases had been seen, though nothing was fitted to them. With an earlier build of VASP, no larger supercell and the atoms held, a blind test missed our pass mark on 17 donors, whose depths were 0.19 eV from measured ones on average (79% of the mean depth)."}, "values": {"host_band_gap_eV": 4.12, "stable_charges": [1, 0], "further_charges_may_be_stable": true, "transition_levels": [{"charges": "+1/0", "above_valence_band_eV": 3.15, "below_conduction_band_eV": 0.96}], "capture_of_a_carrier": {"charge_before": 0, "captures": "hole", "zero_phonon_line_eV": 3.15, "relaxation_energy_eV": 1.01, "mean_phonon_energy_meV": 79, "huang_rhys_factor": 12.7, "classical_barrier_to_nonradiative_capture_eV": 1.14, "emission_peak_if_radiative_eV": 2.14, "emission_width_at_300_K_eV": 0.7}}}}, "agreement": "The functionals r²SCAN, HSE06 and DD-RSH-CAM agree that this defect can turn positive (a donor level), and that it is stable at a charge of +1 and 0. A level counts here however deep it is, and needn't dope the crystal. Further charges may be stable in each. The one level that can be compared is (+1/0): r²SCAN, HSE06 and DD-RSH-CAM put it 91%, 87% and 76% of the way up their gaps, and differ by 15% of the gap. These results aren't independent: the hybrids start from r²SCAN's structures and spins, or from each other's, and try no other charge, and r²SCAN takes HSE06's band edges.", "formation_energy_from_the_elements_in_mid_gap": {"about": "The guest comes from its element at 0 K, and any atom that it replaces returns to its own, so no compound limits their chemical potentials. The Fermi level is in the middle of HSE06's gap, and each method has its own lowest charge there. The elements have r²SCAN's structures and magnetic orders in each method, but for weak moments and moves worth under 0.05 eV, and any change that r²SCAN found in a larger supercell is added in each. Unless it's noted otherwise, the r²SCAN and rev-vdW-DF2 values are VASP's, shifted by our DFT code's difference from it on single points in r²SCAN. The HSE06 value comes from the same code and supercells as its levels, with no dispersion forces. The rev-vdW-DF2 value comes from single points in VASP on r²SCAN's structures and spins, at each charge within 0.5 eV of the lowest in r²SCAN. HSE06's and rev-vdW-DF2's formation energies haven't been checked against measurements. HSE06's value rests on elemental Ti, and a hybrid is poorly suited to a metal with partly filled d bands.", "r²SCAN": {"program": "VASP, shifted towards our DFT code", "charge": 1, "energy_eV": 3.99}, "HSE06": {"program": "our DFT code", "charge": 1, "energy_eV": 3.88, "by_charge_with_fermi_level_at_valence_band_top_eV": {"+1": 2.17, "0": 5.14}}, "rev-vdW-DF2": {"program": "VASP, shifted towards our DFT code", "charge": 1, "energy_eV": 3.69}, "agreement": {"on_the_sign": "they agree", "spread_eV": 0.3, "spread_as_percent_of_the_mean_size": 8}}, "explaining_quantities": {"about": "These are for the first supercell, and the charges that came out stable, except those whose energy is only an estimate. Each functional relaxes from the last one's structure, and stops once it's predicted to gain under 8 meV more (16 in r²SCAN, after its first step), so distances may be a few hundredths of an Å off its own minimum, or still the last one's. One k-point can split bonds that should be equal, by as much as 6% for a soft centre in a narrow gap, and so a splitting of that size doesn't show a real distortion. A guest's move off its site may be false too. Orbitals are Kohn–Sham ones at the supercell's one k-point, which misses the band edges, and count from that functional's own valence-band top with no correction for the cell's charge, so they aren't transition levels. The nearest atoms needn't all be bonded.", "host_band_edges_on_r²SCAN's_structure_with_the_mean_potentials_aligned": {"r²SCAN": {"valence_band_top_eV": 0.0, "conduction_band_bottom_eV": 2.19}, "HSE06": {"valence_band_top_eV": -0.63, "conduction_band_bottom_eV": 2.75}}, "r²SCAN": {"moments_and_shares": "within VASP's atomic spheres", "nearest_atoms_of_the_replaced_atom_Å": {"O": [1.95, 1.95, 1.95, 1.95, 1.98, 1.98]}, "by_charge": {"+1": {"nearest_atoms_Å": {"O": [1.71, 1.72, 1.72, 1.72, 1.79, 1.8]}, "guest_off_its_site_Å": 0.01, "largest_move_of_a_host_atom_Å": 0.24, "the_cell's_moment_μB": 0, "highest_filled_orbital": {"eV": -0.03, "percent_on_the_guest": 0}, "lowest_empty_orbital": {"eV": 2.39, "percent_on_the_guest": 1}}, "0": {"nearest_atoms_Å": {"O": [1.7, 1.7, 1.72, 1.72, 1.81, 1.81]}, "guest_off_its_site_Å": 0.04, "largest_move_of_a_host_atom_Å": 0.28, "percent_of_the_trapped_carrier_on_the_guest": 1}}}, "HSE06": {"moments_and_shares": "Hirshfeld's and Voronoi's, in our DFT code", "nearest_atoms_of_the_replaced_atom_Å": {"O": [1.94, 1.94, 1.94, 1.94, 1.99, 1.99]}, "by_charge": {"+1": {"nearest_atoms_Å": {"O": [1.71, 1.72, 1.72, 1.72, 1.81, 1.82]}, "guest_off_its_site_Å": 0.0, "largest_move_of_a_host_atom_Å": 0.24, "the_cell's_moment_μB": 0, "highest_filled_orbital": {"eV": -0.04, "percent_on_the_guest": 0}, "lowest_empty_orbital": {"eV": 3.62, "percent_on_the_guest": 0}}, "0": {"nearest_atoms_Å": {"O": [1.7, 1.7, 1.71, 1.71, 1.82, 1.82]}, "guest_off_its_site_Å": 0.05, "largest_move_of_a_host_atom_Å": 0.3, "the_cell's_moment_μB": 1, "moment_on_the_guest_μB": 0.01, "highest_filled_orbital": {"eV": 2.0, "percent_on_the_guest": 1}, "lowest_empty_orbital": {"eV": 3.6, "percent_on_the_guest": 0}}}}, "DD-RSH-CAM": {"moments_and_shares": "Hirshfeld's and Voronoi's, in our DFT code", "nearest_atoms_of_the_replaced_atom_Å": {"O": [1.94, 1.94, 1.94, 1.94, 1.99, 1.99]}, "by_charge": {"+1": {"nearest_atoms_Å": {"O": [1.71, 1.71, 1.71, 1.72, 1.81, 1.82]}, "guest_off_its_site_Å": 0.0, "largest_move_of_a_host_atom_Å": 0.24, "the_cell's_moment_μB": 0, "highest_filled_orbital": {"eV": -0.05, "percent_on_the_guest": 0}, "lowest_empty_orbital": {"eV": 4.3, "percent_on_the_guest": 1}}, "0": {"nearest_atoms_Å": {"O": [1.69, 1.69, 1.7, 1.7, 1.83, 1.83]}, "guest_off_its_site_Å": 0.06, "largest_move_of_a_host_atom_Å": 0.3, "the_cell's_moment_μB": 1, "moment_on_the_guest_μB": 0.01, "highest_filled_orbital": {"eV": 1.65, "percent_on_the_guest": 1}, "lowest_empty_orbital": {"eV": 4.29, "percent_on_the_guest": 0}}}}}, "structure": {"host": {"relaxed_in": "r²SCAN", "relaxed_by": "our DFT code", "cell": {"a": 4.596, "c": 2.953}, "sites": [["Ti", "2a", 0, 0, 0], ["O", "4f", 0.3046, 0.3046, 0]], "starting_structure": "a measured one from the Crystallography Open Database"}, "defect_in_r²SCAN": {"supercell_vectors_Å": [[9.193, 0.0, -2.953], [0.0, 4.596, -8.859], [4.596, 9.193, 0.0]], "the_16_nearest_atoms_from_the_guest_by_charge_Å": {"+1": [["O", 0.82, -0.81, 1.27], ["O", 0.82, -0.81, -1.27], ["O", -0.82, 0.83, -1.26], ["O", -0.82, 0.83, 1.26], ["O", -1.27, -1.27, 0.0], ["O", 1.26, 1.29, 0.0], ["Ti", 0.01, 0.0, -3.0], ["Ti", 0.0, 0.0, 3.0], ["Ti", 2.23, -2.25, 1.44], ["Ti", -2.22, 2.26, -1.44], ["Ti", 2.24, -2.24, -1.45], ["Ti", -2.23, 2.25, 1.45], ["O", 3.2, -1.4, 0.0], ["O", 1.39, -3.21, 0.0], ["O", -3.2, 1.42, 0.0], ["Ti", -2.25, -2.24, 1.49]], "0": [["O", 0.82, -0.82, 1.25], ["O", -0.82, 0.82, 1.25], ["O", 0.82, -0.83, -1.26], ["O", -0.83, 0.82, -1.26], ["O", -1.27, -1.28, -0.02], ["O", 1.27, 1.28, -0.02], ["Ti", 0.0, 0.0, -2.95], ["Ti", -0.01, 0.0, 2.97], ["Ti", -2.21, 2.24, -1.49], ["Ti", 2.22, -2.24, -1.5], ["Ti", 2.24, -2.28, 1.4], ["Ti", -2.23, -2.26, 1.44], ["Ti", -2.25, 2.27, 1.41], ["O", 3.2, -1.41, -0.04], ["O", -3.21, 1.41, -0.04], ["O", -1.39, 3.22, -0.04]]}}}, "notes": {"on all the methods": ["Charges from +1 to −1 were calculated, in a supercell of 78 atoms whose images lie 9.7 Å apart. There, at one mean-value k-point, away from Γ, VASP relaxed 15 defect structures with PBEsol, and then, with r²SCAN, the best at each charge that the defect held. A relaxation stops, often at its first step in the second functional, once it is predicted to gain under 4 meV more in the first or 8 meV in the second (16 after its first step), and that gain is counted. One that runs out of steps may have up to 50 meV left. The size correction (after Kumagai and Oba) uses a static permittivity of over 200. Of the structures in PBEsol, 4 began from random distortions, at a charge of +1. Where PBEsol left other forms near the best there, the lowest few were relaxed in r²SCAN too. That stage found no clearly lower state that is counted.", "At a charge of −1 the extra electrons spread widely from each of the search's usual starting structures that settled in PBEsol, whose conduction band lies too low. So four distorted starting structures were relaxed again at a k-point where that band lies 0.09 eV higher. None gave a settled structure with those electrons localised in the gap. A DX centre isn't ruled out.", "Only the nearest neighbours are listed, so longer bonds may be left out.", "Every value leaves out spin–orbit coupling, which in r²SCAN hardly changes the host's gap.", "The host was relaxed with its symmetry kept. On a coarser k-mesh that both codes took, VASP's gap with the supercell's PAW files differs from our DFT code's in HSE06 by −0.077 eV (−2.3%), and in DD-RSH-CAM by −0.083 eV (−2.1%). The conduction-band bottom is set by our DFT code's gap, so depths below it from VASP's cells would change by as much against VASP's own.", "DD-RSH-CAM's share of exact exchange comes from the electronic permittivity in r²SCAN, and wasn't made self-consistent. Fitted to the screening in the random-phase approximation on r²SCAN's bands, its inverse range is 1.44 Å⁻¹.", "The search can still miss a lower structure. In 91 settled defects of a random sample, twelve further random starting structures at each charge that they held lowered the least energy at some Fermi level by over 0.1 eV in 11, in r²SCAN's first supercell. The median of those falls was 0.4 eV (17% of the gap), and the largest 1.9 eV. Counting unstable charges too, 27 of 424 states fell by over 0.1 eV. This record's values include no such further random structures.", "To scale any error here, 0.1 eV is 3% of this crystal's gap in HSE06. The tests and other runs of ours that the methods' notes cite mostly used earlier builds of the programs."], "on r²SCAN": ["Aligned by the mean electrostatic potential, HSE06's valence-band top lies 0.63 eV below r²SCAN's, and its conduction-band bottom 0.56 eV above r²SCAN's, whose gap is 2.19 eV with the supercell's settings. Unless it is said below, a deep level stays put while those edges move, so its depth changes by that edge's shift.", "With r²SCAN, VASP also relaxed the states that are stable or nearly so in a larger supercell, of 192 atoms whose images lie 13.0 Å apart, and corrected them likewise. That changed their energies by +0.02 eV at +1 and +0.01 eV at 0 with the electron trapped. The results include those changes, while the structures and the relaxation that follows a capture are the first cell's. Any other charge takes the change of the nearest one that was repeated without a trapped carrier. Counting from the valence-band top, the first cell alone gave (+1/0) at 3.07 eV.", "At the level (+1/0) the electron is localised on a single Ti (one with 6 O neighbours). Its energy is taken from the orbital that it fills, in the distorted cell with that orbital empty, since r²SCAN would spread it out, and moves with the conduction-band bottom from r²SCAN to HSE06. It isn't known whether the defect can turn negative, since no starting structure put a second electron into the first one's distortion.", "At a charge of +1, it has 6 O at 1.71 to 1.80 Å, where Ti had 6 O at 1.95 to 1.98 Å. At a charge of 0 the defect has the localised electron. 75% of its orbital is on one Ti, with 7% on another Ti nearby. The first Ti's 6 bonds to O, of 1.88 to 2.10 Å, change by between −0.05 and +0.16 Å.", "At a charge of 0 the defect can capture a hole from the valence-band top, which frees 3.07 eV. The atoms then move, by 1.4 amu^½ Å in mass-weighted distance, and give 0.67 eV to phonons, so the emission peaks at 2.40 eV. Of that relaxation, 0.27 eV is the correction for the cell's size, mostly for the ions' polarisation beyond it. The motion and its forces are only those within the cell. By the forces that set off that motion, the phonons' mean energy is 77 meV, and so the Huang–Rhys factor is 8.6. That makes the band 0.53 eV wide at half its height in the cold, and 0.56 eV at 300 K. The two states' parabolas cross 2.2 eV up, which is the classical barrier to capture without light. Any error in HSE06's gap passes into these energies. Stiff modes rule the phonons' mean energy, so the Huang–Rhys factor is a lower bound. In our tests of an earlier version of this method in GaN, emission peaks were 0.15 to 0.9 eV too low, or 4 to 26% of its gap.", "O₂ is taken as no richer than at 1000 K and 1 bar, and all else is at 0 K. With the Fermi level less than 0.84 eV above the valence-band top its energy is below zero, so it would form until it had pushed the Fermi level back.", "In such a compound of Ti, HSE06's gap may be too wide as well as too narrow, and the levels' depths err with it. The edges' error also passes into the formation energies of charged states, and of those with a shallow or localised carrier.", "The chemical potentials rest on energies at 0 K in r²SCAN, by our DFT code, of the elements, the host and any competing phases, each relaxed within its symmetry and searched for lower magnetic states in small cells. Those phases were picked from lists of known and predicted crystals by earlier calculations and learned potentials' estimates, so one may have been missed. Unmeasured cells that seem to be only the host with a little of the guest weren't counted."], "on HSE06": ["Our DFT code then relaxed the perfect cell and two of the defect's structures in HSE06, on the same lattice. The perfect cell's atoms moved by up to 0.02 Å, which gained 0.06 eV, and the defect's structures were given the same moves beforehand. The valence-band top and the gap of 3.42 eV are HSE06's by our DFT code for the crystal's own cell, whose atoms were relaxed likewise, but on a k-mesh and with its symmetry kept. That widened the gap by 0.04 eV.", "At each structure's end our DFT code searched for a lower electronic state, with the net spin free. The atoms were held in that search, so it can miss a state that is lower only once they have moved. For the states that count it found none more than 0.03 eV lower.", "With r²SCAN, VASP also relaxed the states that are stable or nearly so in a larger supercell, of 192 atoms whose images lie 13.0 Å apart, and corrected them likewise. That changed their energies by +0.02 eV at +1 and +0.01 eV at 0. HSE06 wasn't run in that cell, and its energies at those charges are given the same changes. Any other charge takes the change of the nearest one that was repeated without a trapped carrier. Where its own electron is spread and not trapped, that state takes the change of the one without it.", "As the Fermi level rises through the gap, the defect's charge goes from +1 to 0. (+1/0) lies 2.97 eV above the valence-band top and 0.44 eV below the conduction-band bottom. No negative state was found to be stable in the gap (but no starting structure put a second electron into the first one's distortion).", "Counting from the valence-band top, the study from r²SCAN's energies, in HSE06's gap of 3.38 eV on r²SCAN's structure, has (+1/0) at 3.07 eV. That study's energy at a charge of 0 isn't plain r²SCAN's, whose self-interaction tends to spread a carrier. The trapped electron's energy is taken from its orbital, as calculated in the same structure without that carrier.", "At a charge of +1, it has 6 O at 1.71 to 1.82 Å, where Ti had 6 O at 1.94 to 1.99 Å. At a charge of 0, with one unpaired electron and 81% of the atoms' spin on one Ti, it has 6 O at 1.70 to 1.82 Å, where Ti had 6 O at 1.94 to 1.99 Å.", "The defect's own relaxation in HSE06 gained 0.02 eV at +1 and 0.05 eV at 0. With self-interaction taken out, the study in r²SCAN traps an electron 0.31 eV from the conduction-band bottom, at a charge of 0. Methods can differ by half an eV or more on such a carrier, even on one structure.", "At a charge of 0 the defect can capture a hole from the valence-band top, which frees 2.97 eV. The atoms then move, by 1.7 amu^½ Å in mass-weighted distance, and give 0.96 eV to phonons, so the emission peaks at 2.02 eV. Of that relaxation, 0.28 eV is the correction for the cell's size, mostly for the ions' polarisation beyond it. The motion and its forces are only those within the cell. By the forces that set off that motion, the phonons' mean energy is 77 meV, and so the Huang–Rhys factor is 12. That makes the band 0.64 eV wide at half its height in the cold, and 0.67 eV at 300 K. The two states' parabolas cross 1.1 eV up, which is the classical barrier to capture without light. Any error in HSE06's gap passes into these energies. Stiff modes rule the phonons' mean energy, so the Huang–Rhys factor is a lower bound. This hybrid's light, as it's calculated here, wasn't checked against measurement.", "In such a compound of Ti, HSE06's gap may be too wide as well as too narrow, and the levels' depths err with it."], "on DD-RSH-CAM": ["Our DFT code then relaxed the perfect cell and two of the defect's structures in DD-RSH-CAM, on the same lattice. The perfect cell's atoms moved by up to 0.02 Å, which gained 0.12 eV, and the defect's structures were given the same moves beforehand. The valence-band top and the gap of 4.12 eV are DD-RSH-CAM's by our DFT code for the crystal's own cell, whose atoms were relaxed likewise, but on a k-mesh and with its symmetry kept. That widened the gap by 0.07 eV. DD-RSH-CAM's share of exact exchange falls from 100% at short range to 14% at long range, which is the inverse of the crystal's electronic permittivity, and is half way between at 0.3 Å. Where a band edge is made of d levels whose shell isn't full, DD-RSH-CAM's gap can be far too wide: by 1 to 3 eV in the monoxides from MnO to NiO (Liu et al., 2020, J. Phys.: Condens. Matter 32, 015502). In our tests it is 0.7 eV too wide in TiO₂, whose shell is empty, and in LiCoO₂, whose cobalt has no moment, it is 6.5 eV where HSE06 gives 4.2.", "At each structure's end our DFT code searched for a lower electronic state, with the net spin free. The atoms were held in that search, so it can miss a state that is lower only once they have moved. For the states that count it found none more than 0.03 eV lower.", "With r²SCAN, VASP also relaxed the states that are stable or nearly so in a larger supercell, of 192 atoms whose images lie 13.0 Å apart, and corrected them likewise. That changed their energies by +0.02 eV at +1 and +0.01 eV at 0. DD-RSH-CAM wasn't run in that cell, and its energies at those charges are given the same changes. Any other charge takes the change of the nearest one that was repeated without a trapped carrier. Where its own electron is spread and not trapped, that state takes the change of the one without it.", "As the Fermi level rises through the gap, the defect's charge goes from +1 to 0. (+1/0) lies 3.15 eV above the valence-band top and 0.96 eV below the conduction-band bottom. No negative state was found to be stable in the gap (but no starting structure put a second electron into the first one's distortion).", "Counting from the valence-band top, the study from r²SCAN's energies, in HSE06's gap of 3.4 eV, has (+1/0) at 3.07 eV. That puts (+1/0) 0.31 eV below HSE06's conduction-band bottom. That study's energy at a charge of 0 isn't plain r²SCAN's, whose self-interaction tends to spread a carrier. The trapped electron's energy is taken from its orbital, as calculated in the same structure without that carrier.", "At a charge of +1, it has 6 O at 1.71 to 1.82 Å, where Ti had 6 O at 1.94 to 2.00 Å. At a charge of 0, with one unpaired electron and 85% of the atoms' spin on one Ti, it has 6 O at 1.69 to 1.83 Å, where Ti had 6 O at 1.94 to 2.00 Å.", "The defect's own relaxation in DD-RSH-CAM gained 0.02 eV at +1 and 0.09 eV at 0. With self-interaction taken out, the study in r²SCAN traps an electron 0.31 eV from the conduction-band bottom, at a charge of 0. Methods can differ by half an eV or more on such a carrier, even on one structure.", "At a charge of 0 the defect can capture a hole from the valence-band top, which frees 3.15 eV. The atoms then move, by 1.8 amu^½ Å in mass-weighted distance, and give 1.01 eV to phonons, so the emission peaks at 2.14 eV. Of that relaxation, 0.29 eV is the correction for the cell's size, mostly for the ions' polarisation beyond it. The motion and its forces are only those within the cell. By the forces that set off that motion, the phonons' mean energy is 79 meV, and so the Huang–Rhys factor is 13. That makes the band 0.67 eV wide at half its height in the cold, and 0.70 eV at 300 K. The two states' parabolas cross 1.1 eV up, which is the classical barrier to capture without light. Any error in DD-RSH-CAM's gap passes into these energies. Stiff modes rule the phonons' mean energy, so the Huang–Rhys factor is a lower bound. This hybrid's light, as it's calculated here, wasn't checked against measurement."]}, "run_times": ["HSE06 single point, with a search for lower states, in our DFT code (78 atoms): 280 s on 8 vCPUs (AMD EPYC).", "HSE06 relaxation, with a search for lower states, in our DFT code (78 atoms): 139 s on 8 vCPUs (AMD EPYC).", "HSE06 band edges of the host in our DFT code (6 atoms): 11 s on 16 vCPUs (AMD EPYC).", "HSE06 relaxation of the host's own cell in our DFT code (6 atoms): 34 s on 8 vCPUs (Intel Xeon).", "HSE06 band edges of the host in our DFT code (6 atoms): 11 s on 8 vCPUs (AMD EPYC).", "HSE06 relaxation, with a search for lower states, in our DFT code, 2 runs (78 atoms): 19 to 25 s each on one H200.", "DD-RSH-CAM single point, with a search for lower states, in our DFT code (78 atoms): 417 s on 8 vCPUs (AMD EPYC).", "DD-RSH-CAM relaxation, with a search for lower states, in our DFT code (78 atoms): 310 s on 8 vCPUs (AMD EPYC).", "DD-RSH-CAM band edges of the host in our DFT code (6 atoms): 13 s on 16 vCPUs (AMD EPYC).", "DD-RSH-CAM relaxation of the host's own cell in our DFT code (6 atoms): 21 s on 8 vCPUs (AMD EPYC).", "DD-RSH-CAM band edges of the host in our DFT code (6 atoms): 43 s on 8 vCPUs (Intel Xeon).", "DD-RSH-CAM relaxation, with a search for lower states, in our DFT code, 2 runs (78 atoms): 25 to 46 s each on one H200.", "HSE06 single point, with a search for lower states, in our DFT code (78 atoms): 9 s on one H200.", "DD-RSH-CAM single point, with a search for lower states, in our DFT code (78 atoms): 16 s on one H200.", "HSE06 single point of a reference in our DFT code, 2 runs (2 to 4 atoms): 20 to 37 s each on 8 vCPUs (AMD EPYC).", "r²SCAN single point, with a search for lower states, in our DFT code, 3 runs (78 atoms): 48 to 94 s each on 8 vCPUs (AMD EPYC, Intel Xeon).", "r²SCAN single point of a reference in our DFT code, 2 runs (2 to 4 atoms): 3 to 6 s each on 8 vCPUs (AMD EPYC)."]}